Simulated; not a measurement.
{"formula": "BaSb2Se4", "space_group": "P2_1/c", "property": "point defect", "of": {"defect": "Sb on Ba's site", "site": ["Ba", "4e", 0.3378, 0.7039, 0.8951]}, "method": {"name": "r²SCAN+rVV10 supercell at one k-point, searched from several starting structures in PBEsol, corrected for its size, and set against HSE06's band edges", "program": "VASP 6.6.1, with our DFT code for the band edges and the permittivity, and pydefect 0.10.1 for the correction"}, "notes": ["Charges from +3 to +1 were calculated, in a supercell of 112 atoms whose images lie 12.5 Å apart. There, at one mean-value k-point, away from Γ, VASP relaxed eleven defect structures with PBEsol, and then, with r²SCAN+rVV10, the best at each charge that the defect held. A relaxation stops, often at its first step in the second functional, once it is predicted to gain under 4 meV more in the first or 8 meV in the second, and that gain is counted. One that runs out of steps may have up to 50 meV left. The size correction (after Kumagai and Oba) uses a static permittivity of 17 to 50 by axis. Of two sites it is on the one that is lowest at a charge of +3, by 0.04 eV in PBEsol. Its other charges were started only there, and on another site its levels may differ.", "Only the nearest neighbours are listed, so longer bonds may be left out.", "The remaining notes are on the crystal's structure and ground state.", "The gap in r²SCAN+rVV10 is typically 20 to 30% too narrow, by our tests."], "caution": "Some of these results are doubtful; see the notes after them.", "values": {"host_band_gap_eV": 1.64, "stable_charges": [1, 0], "further_charges_may_be_stable": true, "transition_levels": [{"charges": "+1/0", "above_valence_band_eV": null, "below_conduction_band_eV": null}], "formation_energy_with_fermi_level_at_valence_band_top_eV": {"+1": -0.23, "0": null}, "formation_energy_with_fermi_level_in_mid_gap_eV": 0.59, "growth_for_these_energies": {"favours_the_defect": "most", "chemical_potentials_from_elements_at_0_K_eV": {"Sb": 0.0, "Ba": -4.68}, "in_equilibrium_with": ["elemental Sb", "solid Sb₂Se₃ from the Materials Project"]}, "opposite_growth": {"chemical_potentials_from_elements_at_0_K_eV": {"Sb": -0.22, "Ba": -4.33}, "in_equilibrium_with": ["solid BaSe from the Materials Project", "solid Ba₄Sb₄Se₁₁ from the Materials Project"], "adds_to_formation_energy_eV": 0.57}, "unpaired_electrons": {"+1": 0, "0": 1}}, "structure": {"cell": {"a": 8.572, "b": 20.863, "c": 12.495, "beta": 132.21}, "sites": [["Ba", "4e", 0.1572, 0.1913, 0.1053], ["Ba", "4e", 0.3378, 0.7039, 0.8951], ["Sb", "4e", 0.0106, 0.5058, 0.3551], ["Sb", "4e", 0.1611, 0.6224, 0.1422], ["Sb", "4e", 0.3773, 0.1108, 0.882], ["Sb", "4e", 0.3956, 0.0347, 0.5936], ["Se", "4e", 0.0168, 0.0362, 0.6654], ["Se", "4e", 0.1906, 0.6454, 0.3595], ["Se", "4e", 0.2017, 0.2172, 0.8564], ["Se", "4e", 0.2321, 0.1553, 0.5717], ["Se", "4e", 0.2343, 0.5879, 0.6787], ["Se", "4e", 0.3174, 0.7301, 0.1461], ["Se", "4e", 0.3643, 0.0584, 0.0695], ["Se", "4e", 0.3978, 0.0758, 0.3967]], "relaxed_in": "r²SCAN+rVV10", "starting_structure": "a measured one from the Crystallography Open Database"}, "ground_state": {"method": "r²SCAN+rVV10", "program": "our DFT code", "energy_above_hull_meV_per_atom": 0, "magnetic_order": "none"}, "notes_on_the_results": {"notes": ["Aligned by the mean electrostatic potential, HSE06's valence-band top lies 0.21 eV below r²SCAN+rVV10's, and its conduction-band bottom 0.16 eV above r²SCAN+rVV10's, whose gap is 1.27 eV with the supercell's settings. These values leave out spin–orbit coupling, which narrows the ground state's gap by 0.07 eV. Unless it is said below, a deep level stays put while those edges move, so its depth changes by that edge's shift.", "It isn't known whether the defect can turn negative.", "At a charge of +1, it has 6 Se at 2.69 to 3.53 Å, where Ba had 8 Se at 3.28 to 3.57 Å (of which 2 Se are now 3.54 to 3.90 Å away), and lies 0.5 Å off the site. At a charge of 0 the defect has the localised electron. 29% of its orbital is on one Sb, with 12% on another Sb and 19% in all on two Se, up to 6.5 Å away. The first Sb's 3 bonds to Se, of 2.60 to 2.66 Å, change by between −0.01 and +0.32 Å. The Sb moves 0.27 Å relative to those neighbours. Another bond of 2.83 Å, between one Sb and one Se, lengthens by 0.29 Å.", "The following capture's numbers are only for information, and aren't settled, since the energy of one of its two charges isn't. At a charge of 0 the defect can capture a hole from the valence-band top, which frees 1.37 eV. The atoms then move, by 6.6 amu^½ Å in mass-weighted distance, and give 0.43 eV to phonons, so the emission peaks at 0.94 eV. Of that relaxation, 0.06 eV is the correction for the cell's size, mostly for the ions' polarisation beyond it. The motion and its forces are only those within the cell. By the forces that set off that motion, the phonons' mean energy is 15 meV, and so the Huang–Rhys factor is 30. That makes the band 0.19 eV wide at half its height in the cold, and 0.36 eV at 300 K. The two states' parabolas cross 0.51 eV up, which is the classical barrier to capture without light. Any error in HSE06's gap passes into these energies.", "No run was made at a negative charge, since the search stops where PBEsol shows no level of the defect's own for more electrons, so such a state isn't ruled out.", "At a charge of 0 the electron is loosely trapped. In our tests such ones came out up to 1.1 eV deeper than in HSE06, so that charge's energy and levels aren't settled.", "These numbers aren't settled, and are only for information. With the Fermi level at the valence-band top, the formation energy came out at 1.14 eV at a charge of 0. A localised carrier's energy is from an orbital of the distorted cell without it, and moves with its band edge from r²SCAN to HSE06. Counted from the valence-band top, the runs put the level (+1/0) at 1.37 eV.", "With the Fermi level less than 0.23 eV above the valence-band top its energy is below zero, so it would form until it had pushed the Fermi level back."], "on_the_method": {"known_error": "This sort of defect wasn't checked systematically, but donors' levels deeper than 0.1 eV were 0.4 eV from measured ones on average, and anion vacancies' 0.6 eV; formation energies were 0.5 eV off for Schottky and Frenkel pairs, nearly all in halides, and a like calculation of neutral oxygen vacancies was 0.8 eV off."}}, "run_times": {"this_property": ["Our DFT code, r²SCAN single point, 2 runs (56 atoms): 21 s (8 k-points) and 43 s (24 k-points) on 16 vCPUs (AMD EPYC).", "Our DFT code, r²SCAN single point with band energies, 6 runs (56 atoms, 8 k-points): from 32 s (bands at 11 k-points) to 1.9 min (bands at 53 k-points) on 16 vCPUs (AMD EPYC), summing to 7.0 min.", "Our DFT code, r²SCAN single point with band energies (56 atoms, 16 k-points, bands at 4 k-points): 3.2 min on 4 vCPUs (Intel Xeon).", "Our DFT code, HSE06 single point with band energies (56 atoms, 4 k-points, bands at 3 k-points): 95 min on 32 vCPUs (Intel Xeon).", "Our DFT code, r²SCAN DFPT Γ-point phonons, permittivity and Born charges with their ground state (56 atoms, 12 k-points, further k-points of its own for the field's response): 17 min on 16 vCPUs (AMD EPYC).", "Our DFT code, r²SCAN DFPT Γ-point phonons with their ground state (56 atoms, 36 k-points): 32 s on one H100 GPU.", "pydefect, finite-size charge corrections, 19 runs: 2 to 7 s each on 4 vCPUs (AMD EPYC), summing to 71 s.", "Its runs, timed or not, include those on the perfect crystal, and any on an element, but not those behind its hull of competing phases."]}}